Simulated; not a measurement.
{"formula": "Na3Ca3InP4", "space_group": "P6_3mc", "property": "surface energy and band edges", "of": {"face": "(1 0 -1 0)", "termination": "Ca, with 2 Na at 0.65 Å beneath it as cut"}, "method": {"name": "r²SCAN on a slab, with HSE06 for the band edges that are marked so", "program": "dft", "known_error": "In our tests on ten faces, ionisation energies were on average 0.4 eV off in HSE06 and 0.8 in r²SCAN, and up to 1.1 and 1.7 too low (MgO), and seven faces' affinities 0.3 and 0.4 eV off on average, and up to 0.9 and 1.2; the surface energy is untested."}, "notes": ["The cut breaks 6.0 Ca–P (3.31 Å) and 6.0 Na–P (2.79 Å) bonds per nm², besides 3.0 Ca–In (3.27 Å) and 3.0 Ca–P (3.59 Å) contacts, for the two new faces together.", "The slab is bare and stoichiometric. A learned potential (PET-OMat) chose its cut and starting positions, from which r²SCAN relaxed it, with its middle held. A reconstruction may have been missed.", "The remaining notes are on the crystal's structure and ground state.", "The gap in r²SCAN is typically 20 to 30% too narrow, by our tests."], "structure": {"cell": {"a": 9.354, "c": 7.103}, "sites": [["Na", "6c", 0.1364, 0.8636, 0], ["Ca", "6c", 0.472, 0.528, 0.3372], ["In", "2b", "1/3", "2/3", 0.7171], ["P", "2b", "1/3", "2/3", 0.0799], ["P", "6c", 0.1862, 0.8138, 0.5988]], "relaxed_in": "r²SCAN", "starting_structure": "a measured one from the Crystallography Open Database", "slab": {"atoms": 66, "thickness_A": 24.3, "surface_cell": {"a": 7.1, "b": 9.35, "gamma": 90.0}}}, "values": {"surface_energy_J_per_m2": 0.48, "ionisation_energy_eV": 2.57, "electron_affinity_eV": 1.28, "ionisation_energy_hse06_eV": 2.76, "electron_affinity_hse06_eV": 1.1, "gap_at_face_eV": 1.3, "tensile_surface_stress_averaged_over_directions_N_per_m": -0.2, "outer_atoms_move_out_from_slab_middle_A": {"Ca": -0.25}}, "ground_state": {"method": "r²SCAN", "program": "dft", "energy_above_hull_meV_per_atom": 5, "magnetic_order": "none"}, "run_times": {"this_property": ["The learned potential PET-OMat, first guess at the structure, which DFT may not use (22 atoms): 8 s on 4 vCPUs (Intel Xeon).", "The learned potential PET-OMat, screening and relaxations of candidate slabs, 3 runs (at most 128 atoms): from 65 s (1 face) to 6.0 min (12 faces) on 16 vCPUs, summing to 9.4 min.", "r²SCAN relaxation in a fixed cell, 6 runs (cell with vacuum): from 13 s (44 atoms, 6 k-points, 5 steps) to 3.4 min (132 atoms, 3 k-points, 4 steps) on 16 vCPUs, summing to 8.5 min.", "r²SCAN single point, 7 runs (cell with vacuum): from 16 s (88 atoms, 2 k-points) to 79 s (110 atoms, 6 k-points) on 16 vCPUs, summing to 5.3 min.", "r²SCAN single point, 5 runs: from 23 s (22 atoms, 3×3×3 k-mesh) to 67 s (66 atoms, 2 k-points, cell with vacuum) on 4 vCPUs (Intel Xeon), summing to 3.0 min.", "r²SCAN single point with band energies, 3 runs (cell with vacuum): from 43 s (66 atoms, 9 k-points, bands at 14 k-points) to 7.1 min (132 atoms, 3 k-points, bands at 10 k-points) on 16 vCPUs, summing to 12 min.", "r²SCAN single point with band energies, 2 runs (22 atoms, bands at 1 k-point): 25 s (36 k-points) and 27 s (3×3×3 k-mesh) on 4 vCPUs (Intel Xeon).", "HSE06 single point (22 atoms, 36 k-points): 39 s on 32 vCPUs (Intel Xeon).", "HSE06 single point, 3 runs (cell with vacuum): from 47 s (66 atoms, 2 k-points) to 7.7 min (88 atoms, 2 k-points) on 16 vCPUs, summing to 9.9 min.", "Together these used 13 vCPU-hours.", "These runs were for 3 cuts of its faces together."]}}